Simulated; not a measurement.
{"formula": "NiIr2F9", "space_group": "P321", "property": "magnetic ground state among collinear orders", "method": {"name": "r²SCAN", "program": "The DFT code, and the DFT code for spin–orbit coupling, in r²SCAN's locally collinear form", "known_error": "On oxides and halides that come out as metals without a U in our tests, it told rightly whether a magnet has a net moment or is an antiferromagnet in 25 of 44, and gave moments to 32 of 38 that have no magnetic order. Its competing phases and elements may have used any of our builds. Put on one zero, their energies agreed within 0.13 meV per atom in nine of ten, but about one magnetic run in fifty ended in another state."}, "notes": ["The moments are spins alone, and a site's is that within a sphere whose radius is about 0.4 of its atom's shortest bond.", "A label such as F1 counts that element's sites, in the structure's order.", "The values with spin–orbit coupling rest on a further run, with no atom moved and the spins started along c. All the others leave it out.", "The ground state's two gaps alone don't show whether spin–orbit coupling has inverted the bands.", "Without a U, r²SCAN can turn an insulating oxide or halide with moments into a metal.", "r²SCAN can give a metal moments that are too large, or that the real one lacks, and can choose the wrong order."], "caution": "Some of these results are doubtful; see the notes after them.", "structure": {"cell": {"a": 4.959, "c": 7.185}, "sites": [["Ni", "1a", 0, 0, 0], ["Ir", "2d", "1/3", "2/3", 0.3368], ["F", "3f", 0.6519, 0, 0.5], ["F", "6g", 0.0383, 0.3347, 0.1759]], "relaxed_in": "r²SCAN", "starting_structure": "a calculated one, made by putting other elements into a structure from the Materials Project or the Crystallography Open Database and relaxing it with the learned potential PET-OMat"}, "values": {"magnetic_order": "ferromagnetic", "kind_of_order_is_decided_in_this_method": false, "net_moment_μB_per_formula_unit": 3.0, "magnetisation_T": 0.23, "site_moments_μB": {"Ni": 1.72, "Ir": 0.27, "F1": 0.04, "F2": 0.05}, "spin_polarisation_at_fermi_level_percent": -100, "whole_band_gap_of_the_insulating_spin_eV": 2.35, "with_spin_orbit": {"sizes_of_spin_moments_μB": {"Ni": 1.71, "Ir": 0.02}, "net_spin_moment_μB_per_formula_unit": 2.02}, "without_it_on_the_same_k_points": {"sizes_of_spin_moments_μB": {"Ni": 1.72, "Ir": 0.27}, "net_spin_moment_μB_per_formula_unit": 3.0}, "list_of_orders": [{"order": "parallel spins with the moments on Ir reversed", "energy_meV_per_magnetic_atom": -2.0}, {"order": "parallel spins", "energy_meV_per_magnetic_atom": 0}, {"order": "spins opposed in none of the Ni–Ni pairs at 4.96 Å and all at 7.18 Å", "energy_meV_per_magnetic_atom": 1.8}, {"order": "spins opposed in 2/3 of the Ni–Ni pairs at 4.96 Å and all at 7.18 Å", "energy_meV_per_magnetic_atom": 15.4}]}, "ground_state": {"method": "r²SCAN", "program": "The DFT code, and the DFT code for spin–orbit coupling, in r²SCAN's locally collinear form", "energy_above_hull_meV_per_atom": 58}, "notes_on_the_results": {"notes": ["By their coarse meshes of k-points, the list's energies can be several meV off.", "The polarisation is averaged over about 0.1 eV, and is negative since it favours the minority spin.", "In r²SCAN+U the crystal comes out ferrimagnetic instead.", "The magnetic order is undecided, since the lowest states are too close to rank with confidence. One of them has a net moment of 1.0 μB per formula unit, and the values are for another. The pairs that F bridges at over 140° are Ir–F–Ni at 3.75 Å (142°).", "This is the lowest state found from 16 collinear starts. The list's distances and energies, per Ni, are from rougher runs with fewer k-points, on the structure relaxed from parallel spins. With the full k-points, and relaxed only where that promised a gain, the best other state lies 1.8 meV per Ni higher. The list leaves out further states, from +22 up.", "The Ni ions lie on a symmetry axis and, by a rough count from the net moment, may have their d level partly filled. Uniform strains that split it led to no clearly lower state, but no run started from a Jahn–Teller distortion that alternates from ion to ion. So r²SCAN could have missed a gap that needs such a distortion, or an order of the orbitals or charges.", "The ground state's Fermi level lies about 0.3 eV below a gap of about 1.6 eV, with 1 hole between them for every 12 atoms. It is a half-metal, with its gap in the majority spin.", "The run with the coupling has a gap of 0.10 eV, and the ground state has none without it, where one under 0.05 eV counts as none.", "With spin–orbit coupling, Ir's spin density can point many ways within each atom, and r²SCAN has no unique form for that. The run with it takes the locally collinear form, which follows the spin's direction at each point. The gap and Ir's spin can depend strongly on that choice, and on the code. The projected form, which is the DFT code's default and takes only the spin along one axis, tends to give narrower gaps, and the multicollinear form wider ones. None is known to be the most accurate.", "The integral of the spin density's size, whatever its direction, is 2.82 μB per formula unit with the coupling and 3.08 without it."]}}